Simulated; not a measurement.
{"formula": "K3GaSe3", "space_group": "C2/m", "property": "refractive index and optical absorption", "method": {"name": "r²SCAN+rVV10 by independent particles, moved to HSE06's gap, without excitons, local fields, phonons or spin–orbit coupling", "program": "dft", "known_error": "In our tests on 54 crystals with direct gaps over 1.2 eV, it missed the refractive index measured below the gap by 3% on average, while Abbe numbers were about a quarter too high, and absorption near the edge was often only half the measured."}, "notes": ["The onsets share the error of HSE06's gap. In our tests on 150 semiconductors to which it gave 1 to 4 eV, HSE06 missed the measured gap by 0.3 eV on average, and was up to about 1 eV too narrow in ionic ones.", "The remaining notes are on the crystal's structure and ground state.", "The gap in r²SCAN+rVV10 is typically 20 to 30% too narrow, by our tests."], "values": {"refractive_index_at_long_wavelengths": 2.0, "electronic_permittivity": 4.0, "refractive_index_at_589_nm": 2.09, "refractive_index_at_589_nm_by_polarisation": {"at 37° from c": 2.03, "along b": 2.11, "at 49° from a": 2.13}, "birefringence_at_long_wavelengths": 0.086, "birefringence_at_589_nm": 0.104, "abbe_number": 15, "onset_of_direct_absorption_at_1_per_μm_eV": 3.45, "onset_above_band_gap_eV": 0.28, "onset_of_direct_absorption_at_10_per_μm_eV": 3.9, "direct_absorption_at_589_nm_per_μm": 0, "efficiency_of_an_ideal_solar_cell_0.5_μm_thick_by_direct_absorption_percent": 1.4}, "structure": {"cell": {"a": 8.806, "b": 13.231, "c": 7.727, "beta": 101.24}, "sites": [["K", "4g", 0, 0.176, 0], ["K", "4h", 0, 0.2419, 0.5], ["K", "4i", 0.3946, 0, 0.1464], ["Ga", "4i", 0.1717, 0, 0.6508], ["Se", "4i", 0.1049, 0, 0.3239], ["Se", "8j", 0.2032, 0.3517, 0.2235]], "relaxed_in": "r²SCAN+rVV10", "starting_structure": "a calculated one from the Alexandria database"}, "ground_state": {"method": "r²SCAN+rVV10", "program": "dft", "energy_above_hull_meV_per_atom": 0, "magnetic_order": "none"}, "notes_on_the_results": {"notes": ["Every transition is moved up by 0.56 eV, which makes the least direct gap 3.31 eV, as in HSE06. The band gap in HSE06 is 3.17 eV, and without phonons nothing is absorbed between the two.", "The transition across r²SCAN+rVV10's least direct gap, at Γ, is forbidden or nearly so: its Kane energy 2|p|²/m is under 0.01 eV. The first transition at that point whose mean Kane energy is 1 eV or more lies 0.12 eV higher.", "Some polarisation reaches 1 per μm at 3.42 eV, and at 3.56 eV all of them do, a spread of 0.14 eV. The first polarisation lies at 50° from c and the last at 38° from a, 89° apart.", "Up to 10 eV, the mean ε₂, smoothed by 0.1 eV, has peaks of 3.1 at 4.8 eV and 6.9 at 6.4 eV.", "Sunlight (AM1.5G) offers 1.1 mA/cm² above the band gap of 3.17 eV, of which a film 500 nm thick on a mirror, with no reflection at its front, absorbs 0.5 by direct transitions. With only the radiative loss of a perfect absorber with that gap, a film's efficiency would be 1.4%."]}, "run_times": {"this_property": ["HSE06 single point with band energies (14 atoms, 3×3×3 k-mesh, bands at 9 k-points): 48 s on 16 vCPUs (Intel Xeon).", "r²SCAN+rVV10 single point with independent-particle optics (14 atoms, 48 k-points, 165 bands, k·p interpolation between the k-points): 99 s on 4 vCPUs (Intel Xeon).", "r²SCAN+rVV10 single point with independent-particle optics (14 atoms, 48 k-points, 1 k-point for the optics, 32 empty bands): 54 s on 4 vCPUs (Intel Xeon).", "Together these used 23 vCPU-minutes."]}}